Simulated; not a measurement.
{"formula": "Ba3Fe2ScO8", "space_group": "P2/c", "property": "magnetic ground state among collinear orders", "method": {"name": "r²SCAN+U (U = 2.5 eV on Fe)", "program": "dft", "known_error": "On oxides and halides with a U in our tests, it told rightly whether a magnet has a net moment or is an antiferromagnet in 158 of 184, missed measured ordered moments by 0.3 μB on average, and gave an order to 10 of 11 that really have none. Its competing phases and elements may have used any of our builds. Put on one zero, their energies agreed within 0.13 meV per atom in nine of ten, but about one magnetic run in fifty ended in another state."}, "notes": ["The moments are spins alone, and a site's is that within a sphere whose radius is about 0.4 of its atom's shortest bond.", "A label such as O1 counts that element's sites, in the structure's order.", "The polarisation is averaged over about 0.1 eV."], "caution": "Some of these results are doubtful; see the notes after them.", "values": {"magnetic_order": "ferromagnetic", "kind_of_order_is_decided_in_this_method": false, "net_moment_μB_per_formula_unit": 9.0, "magnetisation_T": 0.48, "site_moments_μB": {"Fe": 3.45, "Sc": 0.05, "O1": 0.09, "O4": 0.13, "O3": 0.09, "O2": 0.1}, "spin_polarisation_at_fermi_level_percent": 100, "whole_band_gap_of_the_insulating_spin_eV": 3.27, "list_of_orders_from_another_structure_or_filling": [{"order": "parallel spins", "energy_meV_per_magnetic_atom": 0}, {"order": "spins opposed in all of the Fe–Fe pairs at 4.71 Å, none at 5.33 Å and all at 7.49 Å", "energy_meV_per_magnetic_atom": 3.3}, {"order": "spins opposed in 2/3 of the Fe–Fe pairs at 4.71 Å, 2/3 at 5.33 Å and none at 7.49 Å", "energy_meV_per_magnetic_atom": 16.3}, {"order": "spins opposed in 1/3 of the Fe–Fe pairs at 4.71 Å, 1/3 at 5.33 Å and 2/3 at 7.49 Å", "energy_meV_per_magnetic_atom": 19.1}]}, "structure": {"cell": {"a": 7.449, "b": 5.843, "c": 10.078, "beta": 90.66}, "sites": [["Ba", "2e", 0, 0.1933, 0.25], ["Ba", "4g", 0.3448, 0.2525, 0.583], ["Fe", "4g", 0.2222, 0.254, 0.9162], ["Sc", "2f", 0.5, 0.2475, 0.25], ["O", "4g", 0.0133, 0.2044, 0.5867], ["O", "4g", 0.3209, 0.2566, 0.0869], ["O", "4g", 0.3312, 0.4976, 0.3367], ["O", "4g", 0.3341, 0.0031, 0.8334]], "relaxed_in": "r²SCAN+U (U = 2.5 eV on Fe)", "starting_structure": "a calculated one from the Alexandria database"}, "ground_state": {"method": "r²SCAN+U", "program": "dft", "energy_above_hull_meV_per_atom": 59}, "notes_on_the_results": {"notes": ["By their coarse meshes of k-points, the list's energies can be several meV off.", "The runs in the list of orders had another structure, spin state or filling of the orbitals than the ground state, so their energies don't measure the coupling of its spins.", "The crystal's relaxation began in space group P-3m1 with 14 atoms in the primitive cell, and didn't keep that symmetry.", "The magnetic order is undecided, since an order that lay near or below parallel spins in rougher runs has no final run on this structure. The values are for the lowest that has one.", "This is the lowest state found from 12 collinear starts. The list's distances and energies, per Fe, are from rougher runs with fewer k-points, on the structure to which parallel spins first relaxed. With the full k-points, and relaxed only where that promised a gain, the best other state of short period lies 43 meV per Fe higher. An order that turns over less often, as with two layers up and two down, or unevenly, as with one spin in four, lies closer to parallel spins, at +17.7 meV per Fe with the full k-points, but isn't counted as the best other state. The list leaves out further states, from +20 up.", "Parallel spins gain 40 meV per Fe on leaving the crystal's symmetry, under which the electrons share a degenerate level's orbitals equally. That comes from filling some of those orbitals rather than others, together with the distortion, and mostly from the filling if the atoms hardly move.", "Another order, which lay 3.3 meV per Fe above parallel spins in the rougher runs, has no final run on this state's structure. So their lead may be smaller.", "The electrons with a U may settle in several states, and this is the lowest that a search found in this cell.", "The ground state's Fermi level lies about 0.2 eV below a gap of about 2.2 eV, with 2 holes between them for every 28 atoms. It is a half-metal, with its gap in the minority spin.", "The crystal comes out as a metal with its U, which suits insulators: a U favours moments, and an order of charges or orbitals that would open a gap can be missed."]}}